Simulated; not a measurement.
{"formula": "Ba2ZrTe4", "space_group": "P2_1/m", "property": "Bader charges", "method": {"name": "r²SCAN+rVV10, with Bader's analysis of the density", "program": "our DFT code", "known_error": "In our tests on over 100 crystals, our DFT code's and VASP's mean charges of an element differed by 0.01 e in the median, and by about 0.3 e at most, in perchlorates, where our DFT code's match a calculation with all the electrons."}, "notes": ["A Bader charge is not an oxidation state: in a salt it's usually smaller, and in an alloy it also counts how the atoms share the space.", "Our own script averages the atoms' charges, and gives any maximum of the density on a bond between two like atoms of a non-metal or metalloid to those atoms.", "The values leave out spin–orbit coupling.", "The remaining notes are on the crystal's structure and ground state.", "The gap in r²SCAN+rVV10 is typically 20 to 30% too narrow, by our tests."], "structure": {"cell": {"a": 7.853, "b": 7.705, "c": 9.707, "beta": 108.26}, "sites": [["Ba", "2e", 0.2182, 0.25, 0.0505], ["Ba", "2e", 0.2607, 0.25, 0.5677], ["Zr", "2e", 0.7722, 0.25, 0.1981], ["Te", "2e", 0.5738, 0.25, 0.3831], ["Te", "2e", 0.5918, 0.25, 0.9088], ["Te", "4f", 0.0156, 0.5132, 0.2641]], "relaxed_in": "r²SCAN+rVV10", "starting_structure": "a calculated one from the Alexandria database"}, "values": {"mean_charges_e": {"Ba": 1.44, "Zr": 1.68, "Te": -1.14}, "mean_basin_volumes_Å3": {"Ba": 29.8, "Zr": 17.4, "Te": 50.5}}, "ground_state": {"method": "r²SCAN+rVV10", "program": "our DFT code", "energy_above_hull_meV_per_atom": 90, "magnetic_order": "none"}, "run_times": {"this_property": ["Our DFT code, r²SCAN+rVV10 single point with Bader charges (14 atoms, 72 k-points): 19 s on 16 vCPUs (AMD EPYC)."]}}